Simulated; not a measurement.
{"formula": "Sc4Ir2Al", "space_group": "R-3m", "property": "plasma frequency and Fermi velocity", "method": {"name": "r²SCAN", "program": "The DFT code and BoltzTraP2 26.3.1", "known_error": "In our tests on 28 metals, its plasma frequencies missed the measured ones by 13% in the median and were mostly too high, most of all in the magnets Fe and FeSn, at 1.7 and 2.6 times the measured."}, "notes": ["BoltzTraP2 interpolated the bands from 168 irreducible k-points. The sums over the Fermi surface are at 300 K, without spin–orbit coupling. The plasma frequency is Drude's, unscreened. All electrons are taken to have one mean free path λ, which isn't calculated. Correlations that make electrons heavier are left out."], "structure": {"cell": {"a": 4.611, "c": 21.923}, "sites": [["Sc", "6c", 0, 0, 0.1313], ["Sc", "6c", 0, 0, 0.384], ["Ir", "6c", 0, 0, 0.2547], ["Al", "3a", 0, 0, 0]], "relaxed_in": "r²SCAN", "starting_structure": "a calculated one from the Alexandria database"}, "values": {"plasma_frequency_eV": 3.06, "rms_fermi_velocity_1e5_m_per_s": 3.62, "resistivity_times_mean_free_path_1e-16_ohm_m2": 19.3, "lowest_plasma_frequency_eV": 3.03, "highest_plasma_frequency_eV": 3.13, "resistivity_times_mean_free_path_along_best_axis_1e-16_ohm_m2": 18.2, "resistivity_times_mean_free_path_along_worst_axis_1e-16_ohm_m2": 19.8}, "ground_state": {"method": "r²SCAN", "program": "dft", "energy_above_hull_meV_per_atom": 48, "magnetic_order": "none"}, "notes_on_the_results": {"notes": ["The plasma frequency is 3.03 eV in the ab plane and 3.13 along c, with a root mean square of 3.06. On their own k-mesh, these sums have 0.53 states per eV and atom at the Fermi level.", "The resistivity times λ is 19.8 × 10⁻¹⁶ Ω m² in the ab plane and 18.2 along c, with a harmonic mean of 19.3."]}, "run_times": {"this_property": ["r²SCAN single point with band energies, 2 runs (7 atoms, 392 k-points): 11 s (bands at 58 k-points) and 15 s (bands at 168 k-points) on 4 vCPUs (AMD EPYC).", "r²SCAN single point with band energies (7 atoms, 392 k-points, bands at 320 k-points): 11 s on 16 vCPUs (AMD EPYC).", "BoltzTraP2, band interpolation and Boltzmann transport, 2 runs (7 atoms, 4 bands): 3 s (58 irreducible k-points) and 3 s (168 irreducible k-points) on 4 vCPUs (AMD EPYC).", "Together these used 5.1 vCPU-minutes."]}}